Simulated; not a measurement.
{"formula": "MgScGaO4", "space_group": "Imma", "property": "point defect", "of": {"defect": "Ga on Sc's site"}, "method": {"name": "HSE06 supercell at one k-point, with the atoms held where r²SCAN left them after a search in PBEsol, and corrected for its size", "program": "VASP 6.6.1, with our DFT code for the band gap and the permittivities, and pydefect 0.10.1 for the correction"}, "notes": ["Charges from +2 to −2 were calculated, in a supercell of 84 atoms whose images lie 10.3 Å apart. There, at one mean-value k-point, away from Γ, VASP relaxed 16 defect structures with PBEsol, and then, with r²SCAN, the best at each charge that the defect held. A relaxation stops, often at its first step in the second functional, once it is predicted to gain under 4 meV more in the first or 8 meV in the second, and that gain is counted. One that runs out of steps may have up to 50 meV left. The size correction (after Kumagai and Oba) uses a static permittivity of 11.2 to 12.2 by axis.", "An electron that might trap itself beside it wasn't sought.", "The remaining notes are on the crystal's structure and ground state.", "The gap in r²SCAN is typically 20 to 30% too narrow, by our tests."], "caution": "Some of these results are doubtful; see the notes after them.", "structure": {"cell": {"a": 5.943, "b": 6.068, "c": 8.454}, "sites": [["Mg", "4c", 0.25, 0.25, 0.25], ["Sc", "4a", 0, 0, 0], ["Ga", "4e", 0, 0.25, 0.6293], ["O", "8h", 0, 0.007, 0.2468], ["O", "8i", 0.2435, 0.25, 0.0031]], "relaxed_in": "r²SCAN", "starting_structure": "a calculated one from the Alexandria database"}, "values": {"stable_charges": null, "transition_levels": null}, "ground_state": {"method": "r²SCAN", "program": "our DFT code", "energy_above_hull_meV_per_atom": 36, "magnetic_order": "none"}, "notes_on_the_results": {"notes": ["VASP then ran HSE06 on two of the defect's structures and on the perfect cell, with the atoms held. Those are the states that were stable in r²SCAN or might become so, and the hybrid hasn't tested any other charge. The valence-band top is the perfect cell's highest level, moved by r²SCAN's step from its k-point to the true top, and the gap of 4.8 eV is HSE06's by our DFT code.", "Its levels in HSE06 aren't settled, since the study in r²SCAN, with self-interaction taken out, traps a hole on it, and the hybrid binds it less than that study does, and by under 0.6 eV if at all, on a structure from that study.", "Counting from the valence-band top, the study from r²SCAN's energies, in the same gap, has (+1/0) at 0.63 eV. That study's energy at a charge of +1 isn't plain r²SCAN's, whose self-interaction tends to spread a carrier. The trapped hole's energy is taken from its orbital, as calculated in the same structure without that carrier. Not all of that study's levels are settled.", "These further numbers aren't settled. By HSE06's own states, at +1 and 0, (+1/0) lies 0.11 eV above the valence-band top."], "on_the_method": {"known_error": "This sort of defect wasn't checked systematically, but donors' levels deeper than 0.1 eV were 0.3 eV from measured ones on average, and anion vacancies' 0.5 eV."}}, "run_times": {"this_property": ["Our DFT code, r²SCAN single point (14 atoms, 4×4×4 k-mesh): 8 s on 4 vCPUs (Intel Xeon).", "Our DFT code, HSE06 single point with band energies (14 atoms, 45 k-points, bands at 2 k-points): 18 s on 16 vCPUs (AMD EPYC).", "Our DFT code, r²SCAN single point with band energies (14 atoms, 5×5×5 k-mesh, bands at 4 k-points): 10 s on 4 vCPUs (Intel Xeon).", "Our DFT code, r²SCAN DFPT Γ-point phonons, permittivity and Born charges with their ground state (14 atoms, 4×4×4 k-mesh, further k-points of its own for the field's response): 21 s on 16 vCPUs (AMD EPYC).", "pydefect, finite-size charge corrections, 19 runs: 1 to 4 s each on 4 vCPUs (AMD EPYC), summing to 36 s.", "Its runs, timed or not, include those on the perfect crystal, and the semilocal search for the defect's structures."]}}